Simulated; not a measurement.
{"formula": "LiCeTiO4", "space_group": "P4/nmm", "property": "magnetic ground state among collinear orders", "method": {"name": "r²SCAN+U (U = 1 eV on Ce and 1.4 eV on Ti)", "program": "dft", "known_error": "On oxides and halides of Ce and uranium we have tested it on only two measured magnets, which are too few to give its error."}, "notes": ["The moments are spins alone, and a site's is that within a sphere whose radius is about 0.4 of its atom's shortest bond.", "In our tests on UO₂, CeO₂ and CeF₃, the gap in r²SCAN+U was about 1 to 3 eV too narrow (against the measured gaps in Chen and Kaltsoyannis, J. Phys. Chem. C 126, 11426, 2022; Lukens et al., Chemical Science, 2023; and Itoh et al., Journal of Luminescence, 2009)."], "caution": "Some of these results are doubtful; see the notes after them.", "structure": {"origin_choice": 2, "cell": {"a": 3.729, "c": 12.239}, "sites": [["Li", "2a", 0.75, 0.25, 0], ["Ce", "2c", 0.25, 0.25, 0.3832], ["Ti", "2c", 0.25, 0.25, 0.7943], ["O", "2c", 0.25, 0.25, 0.5753], ["O", "2c", 0.25, 0.25, 0.9399], ["O", "4f", 0.75, 0.25, 0.2463]], "relaxed_in": "r²SCAN+U (U = 1 eV on Ce and 1.4 eV on Ti)", "starting_structure": "a calculated one, made by putting other elements into a structure from the Materials Project or the Crystallography Open Database and relaxing it with the learned potential PET-OMat"}, "values": {"magnetic_order": "ferromagnetic", "kind_of_order_is_decided_in_this_method": false, "net_moment_μB_per_formula_unit": 1.0, "magnetisation_T": 0.14, "site_moments_μB": {"Ce": 0.93}, "list_of_orders": [{"order": "spins opposed in none of the Ce–Ce pairs at 3.73 Å, none at 3.89 Å, none at 5.26 Å, none at 5.29 Å and all at 9.74 Å", "energy_meV_per_magnetic_atom": 0.0}, {"order": "parallel spins", "energy_meV_per_magnetic_atom": 0}, {"order": "spins opposed in none of the Ce–Ce pairs at 3.73 Å, all at 3.89 Å, none at 5.26 Å, none at 5.29 Å and none at 9.74 Å", "energy_meV_per_magnetic_atom": 0.2}, {"order": "spins opposed in none of the Ce–Ce pairs at 3.73 Å, all at 3.89 Å, none at 5.26 Å, none at 5.29 Å and all at 9.74 Å", "energy_meV_per_magnetic_atom": 0.2}, {"order": "spins opposed in half of the Ce–Ce pairs at 3.73 Å, half at 3.89 Å, all at 5.26 Å, all at 5.29 Å and half at 9.74 Å", "energy_meV_per_magnetic_atom": 0.3}]}, "ground_state": {"method": "r²SCAN+U", "program": "dft", "energy_above_hull_meV_per_atom": 30}, "notes_on_the_results": {"notes": ["By their coarse meshes of k-points, the list's energies can be several meV off.", "The lowest orders that were compared lie within 1 meV per magnetic atom of each other, so in this method the crystal would order only below about 10 K, if at all, unless other pairs of spins couple more strongly.", "The magnetic order is undecided, since the lowest states are too close to rank with confidence. One of them has opposed spins and no net moment, and the values are for another. The pairs that O bridges at over 140° are Ce–O–Ce at 5.27 Å (158°).", "This is the lowest state found from ten collinear starts. The list's distances and energies, per Ce, are from rougher runs with fewer k-points, on the structure relaxed from parallel spins. The list leaves out further states, from +0.4 up.", "An order of the f orbitals strains the crystal by up to 0.3%, which is averaged out in the structure that is given.", "The electrons with a U may settle in several states, and this is the lowest that a search found in this cell. The orbitals with a U have less symmetry than the starting structure, and the atoms were free to follow. The moment on Ce is the spin alone, without the orbital moment, which opposes the spin and is usually larger. A run that starts from free atoms' orbitals, with high parallel spins, ends instead in another insulating state. That lies 2 meV per atom above the lowest state that a search of the orbitals finds, with both on a starting guess that a learned potential had relaxed and DFT hadn't."]}}